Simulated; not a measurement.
{"series": "Ions by the loss of F from fluorocyclobutanes, in the gas", "what_changes": "the number of fluorines", "about": "These values are gathered from the members' own records, and the series may have further members that aren't given here. A pair of members is compared in the methods that have both. The methods disagree on it if two put it in opposite orders, each by more than any stated margin, and it's otherwise too close to tell if one is within that margin. Signs are counted likewise. A percentage is null where the mean size is within the margin. Agreement between methods doesn't show that they're right.", "quantities": [{"quantity": "the threshold at 0 K of dissociative attachment, with the electron on what is lost, in eV", "methods_and_checks": ["A threshold is the least energy that an electron has to bring for the parts at rest, with no barrier or resonance calculated, and a negative one means that the step gives out energy. Single points in PySCF, in a triple-zeta basis with diffuse functions (quadruple zeta for CCSD(T)), on ωB97X-D3(BJ) structures, with a shared spin–orbit shift and, unless the value is vertical, zero-point energy. A member may never have been made. Each ion has the lowest form that any start reached. Other isomers weren't searched for, and may lie lower. Thresholds of attachment aren't checked against measurements."], "members": [{"member": "e⁻ + c-C4H7F → C4H7 (SMILES [CH]1CCC1) + F⁻", "ωB97M-V": 1.65, "PBE0-D3(BJ)": 1.6, "r²SCAN-D4": 1.49, "B2GP-PLYP-D3(BJ)": 1.53, "CCSD(T)": 1.62}, {"member": "e⁻ + c-C4H6F2 → C4H6F (SMILES F[C]1CCC1) + F⁻", "ωB97M-V": 1.94, "PBE0-D3(BJ)": 1.85, "r²SCAN-D4": 1.78, "B2GP-PLYP-D3(BJ)": 1.79, "CCSD(T)": 1.9}, {"member": "e⁻ + c-C4H3F5 → C4H3F4 (SMILES F[C]1CC(F)C1(F)F) + F⁻", "ωB97M-V": 1.76, "PBE0-D3(BJ)": 1.68, "r²SCAN-D4": 1.61, "B2GP-PLYP-D3(BJ)": 1.63, "CCSD(T)": 1.75}, {"member": "e⁻ + c-C4H2F6 → C4H2F5 (SMILES F[C]1CC(F)(F)C1(F)F) + F⁻", "ωB97M-V": 1.74, "PBE0-D3(BJ)": 1.66, "r²SCAN-D4": 1.6, "B2GP-PLYP-D3(BJ)": 1.61}, {"member": "e⁻ + c-C4HF7 → C4HF6 (SMILES F[C]1C(F)C(F)(F)C1(F)F) + F⁻", "ωB97M-V": 1.59, "PBE0-D3(BJ)": 1.51, "r²SCAN-D4": 1.46, "B2GP-PLYP-D3(BJ)": 1.47}, {"member": "e⁻ + c-C4F8 → c-C4F7 + F⁻", "ωB97M-V": 1.53, "PBE0-D3(BJ)": 1.45, "r²SCAN-D4": 1.41, "B2GP-PLYP-D3(BJ)": 1.42}], "agreement": {"margin": 0.05, "all methods": {"on_each_member's_sign": {"agree": 6, "disagree": 0}, "on_each_pair's_order": {"agree": 12, "disagree": 0, "too_close_to_tell": 3}}, "PBE0-D3(BJ) against ωB97M-V": {"on_each_member's_sign": {"agree": 6, "disagree": 0}, "on_each_pair's_order": {"agree": 14, "disagree": 0, "too_close_to_tell": 1}, "mean_difference": -0.0767, "mean_absolute_difference_as_percent_of_the_mean_size": 4.5, "mean_absolute_difference_in_changes_between_members_as_percent_of_their_mean_size": 7.5}, "r²SCAN-D4 against ωB97M-V": {"on_each_member's_sign": {"agree": 6, "disagree": 0}, "on_each_pair's_order": {"agree": 12, "disagree": 0, "too_close_to_tell": 3}, "mean_difference": -0.143, "mean_absolute_difference_as_percent_of_the_mean_size": 8.4, "mean_absolute_difference_in_changes_between_members_as_percent_of_their_mean_size": 11.3}, "B2GP-PLYP-D3(BJ) against ωB97M-V": {"on_each_member's_sign": {"agree": 6, "disagree": 0}, "on_each_pair's_order": {"agree": 13, "disagree": 0, "too_close_to_tell": 2}, "mean_difference": -0.127, "mean_absolute_difference_as_percent_of_the_mean_size": 7.4, "mean_absolute_difference_in_changes_between_members_as_percent_of_their_mean_size": 9.1}, "CCSD(T) against ωB97M-V": {"on_each_member's_sign": {"agree": 3, "disagree": 0}, "on_each_pair's_order": {"agree": 3, "disagree": 0}, "mean_difference": -0.0267, "mean_absolute_difference_as_percent_of_the_mean_size": 1.5, "mean_absolute_difference_in_changes_between_members_as_percent_of_their_mean_size": 10.3}}}, {"quantity": "the threshold at 0 K of dissociative ionisation, in eV", "methods_and_checks": ["A threshold is the least energy that an electron has to bring for the parts at rest, with no barrier or resonance calculated, and a negative one means that the step gives out energy. Single points in PySCF, in a triple-zeta basis with diffuse functions (quadruple zeta for CCSD(T)), on ωB97X-D3(BJ) structures, with a shared spin–orbit shift and, unless the value is vertical, zero-point energy. A member may never have been made. Each ion has the lowest form that any start reached. Other isomers weren't searched for, and may lie lower. The check that follows covers only the members that are marked as within it. On 16 measured thresholds of dissociative ionisation (of halomethanes, three hydrides and three carbonyls), ωB97M-V is off by a mean of 0.25 eV (2.1%), which passes the limit of 3% that was set beforehand, as do its trends."], "members": [{"member": "e⁻ + c-C4H7F → C4H7⁺ (from the SMILES [CH]1CCC1) + F + 2 e⁻", "note": "It's within the check.", "ωB97M-V": 11.84, "PBE0-D3(BJ)": 11.8, "r²SCAN-D4": 11.79, "B2GP-PLYP-D3(BJ)": 11.77, "CCSD(T)": 11.88}, {"member": "e⁻ + c-C4H6F2 → C4H6F⁺ (from the SMILES F[C]1CCC1) + F + 2 e⁻", "note": "It's within the check.", "ωB97M-V": 12.25, "PBE0-D3(BJ)": 12.18, "r²SCAN-D4": 12.17, "B2GP-PLYP-D3(BJ)": 12.19, "CCSD(T)": 12.32}, {"member": "e⁻ + c-C4H3F5 → C4H3F4⁺ (from the SMILES F[C]1CC(F)C1(F)F) + F + 2 e⁻", "note": "It's within the check.", "ωB97M-V": 13.58, "PBE0-D3(BJ)": 13.48, "r²SCAN-D4": 13.43, "B2GP-PLYP-D3(BJ)": 13.57, "CCSD(T)": 13.68}, {"member": "e⁻ + c-C4H2F6 → C4H2F5⁺ (from the SMILES F[C]1CC(F)(F)C1(F)F) + F + 2 e⁻", "note": "It's within the check.", "ωB97M-V": 13.9, "PBE0-D3(BJ)": 13.82, "r²SCAN-D4": 13.83, "B2GP-PLYP-D3(BJ)": 13.9}, {"member": "e⁻ + c-C4HF7 → C4HF6⁺ (from the SMILES F[C]1C(F)C(F)(F)C1(F)F) + F + 2 e⁻", "note": "It's within the check.", "ωB97M-V": 14.37, "PBE0-D3(BJ)": 14.26, "r²SCAN-D4": 14.24, "B2GP-PLYP-D3(BJ)": 14.38}, {"member": "e⁻ + c-C4F8 → c-C4F7⁺ + F + 2 e⁻", "note": "It's within the check.", "ωB97M-V": 14.93, "PBE0-D3(BJ)": 14.86, "r²SCAN-D4": 14.85, "B2GP-PLYP-D3(BJ)": 14.94}], "agreement": {"margin": 0.05, "all methods": {"on_each_member's_sign": {"agree": 6, "disagree": 0}, "on_each_pair's_order": {"agree": 15, "disagree": 0}}, "PBE0-D3(BJ) against ωB97M-V": {"on_each_member's_sign": {"agree": 6, "disagree": 0}, "on_each_pair's_order": {"agree": 15, "disagree": 0}, "mean_difference": -0.0783, "mean_absolute_difference_as_percent_of_the_mean_size": 0.6, "mean_absolute_difference_in_changes_between_members_as_percent_of_their_mean_size": 2.0}, "r²SCAN-D4 against ωB97M-V": {"on_each_member's_sign": {"agree": 6, "disagree": 0}, "on_each_pair's_order": {"agree": 15, "disagree": 0}, "mean_difference": -0.0933, "mean_absolute_difference_as_percent_of_the_mean_size": 0.7, "mean_absolute_difference_in_changes_between_members_as_percent_of_their_mean_size": 3.1}, "B2GP-PLYP-D3(BJ) against ωB97M-V": {"on_each_member's_sign": {"agree": 6, "disagree": 0}, "on_each_pair's_order": {"agree": 15, "disagree": 0}, "mean_difference": -0.02, "mean_absolute_difference_as_percent_of_the_mean_size": 0.2, "mean_absolute_difference_in_changes_between_members_as_percent_of_their_mean_size": 2.8}, "CCSD(T) against ωB97M-V": {"on_each_member's_sign": {"agree": 3, "disagree": 0}, "on_each_pair's_order": {"agree": 3, "disagree": 0}, "mean_difference": 0.07, "mean_absolute_difference_as_percent_of_the_mean_size": 0.6, "mean_absolute_difference_in_changes_between_members_as_percent_of_their_mean_size": 3.4}}}, {"quantity": "the threshold at 0 K of dissociative attachment, with the electron on what remains, in eV", "methods_and_checks": ["A threshold is the least energy that an electron has to bring for the parts at rest, with no barrier or resonance calculated, and a negative one means that the step gives out energy. Single points in PySCF, in a triple-zeta basis with diffuse functions (quadruple zeta for CCSD(T)), on ωB97X-D3(BJ) structures, with a shared spin–orbit shift and, unless the value is vertical, zero-point energy. A member may never have been made. Each ion has the lowest form that any start reached. Other isomers weren't searched for, and may lie lower. Thresholds of attachment aren't checked against measurements."], "members": [{"member": "e⁻ + c-C4H7F → C4H7⁻ (from the SMILES [CH]1CCC1) + F", "ωB97M-V": 5.11, "PBE0-D3(BJ)": 5.08, "r²SCAN-D4": 5.05, "B2GP-PLYP-D3(BJ)": 5.05, "CCSD(T)": 5.01}, {"member": "e⁻ + c-C4H6F2 → C4H6F⁻ (from the SMILES F[C]1CCC1) + F", "ωB97M-V": 4.91, "PBE0-D3(BJ)": 4.92, "r²SCAN-D4": 4.91, "B2GP-PLYP-D3(BJ)": 4.87, "CCSD(T)": 4.84}, {"member": "e⁻ + c-C4H3F5 → C4H3F4⁻ (from the SMILES F[C]1CC(F)C1(F)F) + F", "ωB97M-V": 3.58, "PBE0-D3(BJ)": 3.61, "r²SCAN-D4": 3.61, "B2GP-PLYP-D3(BJ)": 3.55, "CCSD(T)": 3.57}, {"member": "e⁻ + c-C4H2F6 → C4H2F5⁻ (from the SMILES F[C]1CC(F)(F)C1(F)F) + F", "ωB97M-V": 3.28, "PBE0-D3(BJ)": 3.29, "r²SCAN-D4": 3.29, "B2GP-PLYP-D3(BJ)": 3.24}, {"member": "e⁻ + c-C4HF7 → C4HF6⁻ (from the SMILES F[C]1C(F)C(F)(F)C1(F)F) + F", "ωB97M-V": 2.24, "PBE0-D3(BJ)": 2.17, "r²SCAN-D4": 2.16, "B2GP-PLYP-D3(BJ)": 2.14}, {"member": "e⁻ + c-C4F8 → c-C4F7⁻ + F", "ωB97M-V": 1.76, "PBE0-D3(BJ)": 1.7, "r²SCAN-D4": 1.74, "B2GP-PLYP-D3(BJ)": 1.67}], "agreement": {"margin": 0.05, "all methods": {"on_each_member's_sign": {"agree": 6, "disagree": 0}, "on_each_pair's_order": {"agree": 15, "disagree": 0}}, "PBE0-D3(BJ) against ωB97M-V": {"on_each_member's_sign": {"agree": 6, "disagree": 0}, "on_each_pair's_order": {"agree": 15, "disagree": 0}, "mean_difference": -0.0183, "mean_absolute_difference_as_percent_of_the_mean_size": 1.0, "mean_absolute_difference_in_changes_between_members_as_percent_of_their_mean_size": 3.0}, "r²SCAN-D4 against ωB97M-V": {"on_each_member's_sign": {"agree": 6, "disagree": 0}, "on_each_pair's_order": {"agree": 15, "disagree": 0}, "mean_difference": -0.02, "mean_absolute_difference_as_percent_of_the_mean_size": 1.0, "mean_absolute_difference_in_changes_between_members_as_percent_of_their_mean_size": 3.1}, "B2GP-PLYP-D3(BJ) against ωB97M-V": {"on_each_member's_sign": {"agree": 6, "disagree": 0}, "on_each_pair's_order": {"agree": 15, "disagree": 0}, "mean_difference": -0.06, "mean_absolute_difference_as_percent_of_the_mean_size": 1.7, "mean_absolute_difference_in_changes_between_members_as_percent_of_their_mean_size": 2.1}, "CCSD(T) against ωB97M-V": {"on_each_member's_sign": {"agree": 3, "disagree": 0}, "on_each_pair's_order": {"agree": 3, "disagree": 0}, "mean_difference": -0.06, "mean_absolute_difference_as_percent_of_the_mean_size": 1.3, "mean_absolute_difference_in_changes_between_members_as_percent_of_their_mean_size": 5.9}}}]}